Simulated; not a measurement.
{"formula": "FeSi", "space_group": "P2_13", "property": "the thermal expansion, the Grüneisen parameter, and the volume and bulk modulus when warm", "method": {"name": "quasi-harmonic phonons, starting from the crystal as relaxed in r²SCAN", "program": "The DFT code; the learned potential PET-OMAD; the learned potential PET-MAD; the learned potential PET-OMat", "settings": {"functional": "PBEsol", "axes": false}, "run_in": "PBEsol", "by_quantity": ["bulk modulus: PBEsol, Reuss's bound at 300 K, on the crystal relaxed again in that", "Grüneisen parameter, linear thermal expansion: PBEsol, quasi-harmonic to first order, at 300 K, on the crystal relaxed again in that", "heat capacity: PBEsol, quasi-harmonic to first order, at constant pressure, with the electrons' part, if any, at 300 K, on the crystal relaxed again in that", "mean linear thermal expansion: PBEsol, quasi-harmonic to first order, on the crystal relaxed again in that"], "in_general": "Phonons at a few wavevectors are calculated with the crystal pulled and pushed, after relaxing it in the chosen functional. Grüneisen's relation gives the expansion, at the volume of 0 K. Further anharmonicity and magnetic disorder are left out. For 50 simple crystals at 300 K, PBEsol and r²SCAN were typically 5–10% off measurement, and one time in ten a quarter off (Adachi, 2009; Corruccini and Gniewek, 1961; others). The DFT code gives the forces and stresses. Our own scripts take the compliance and the phonons by finite differences, and sum over the modes. Learned potentials, on structures that they relaxed, usually guide the choice of wavevectors and swelling.", "caveats": ["Learned potentials only chose its wavevectors and screened its stability.", "This first-order formula was chosen here over the full quasi-harmonic one because it matched measured expansions better, and this crystal may have been among those compared."]}, "values": {"mean_linear_thermal_expansion_at_300_K_by_PBEsol_in_10⁻⁶/K": 7.4, "mean_linear_thermal_expansion_from_300_to_1000_K_by_PBEsol_in_10⁻⁶/K": 8.6, "mean_Grüneisen_parameter_at_300_K_by_PBEsol": 1.58, "thermal_pressure_coefficient_at_300_K_by_PBEsol_in_MPa/K": 5.21, "Reuss_bulk_modulus_at_300_K_by_PBEsol_in_GPa": "230.2 (and 239.1 at 0 K without vibrations)", "heat_capacity_at_constant_pressure_at_300_K_by_PBEsol_in_J/(K·mol_of_atoms)": 21.5, "volume_at_300_K_with_vibrations_by_PBEsol_in_Å³_per_atom": "10.77 (and 10.67 without them)", "mean_linear_thermal_expansion_at_300_K_in_the_full_quasi-harmonic_approximation_by_PBEsol_in_10⁻⁶/K": 7.7, "share_of_the_positive_part_of_the_expansion_at_300_K_that_modes_with_a_negative_Grüneisen_parameter_cancel_by_PBEsol_in_%": 0}, "structure": {"cell": {"a": 4.445}, "sites": [["Fe", "4a", 0.1109, 0.1109, 0.1109], ["Si", "4a", 0.4052, 0.4052, 0.4052]], "relaxed_in": "r²SCAN", "starting_structure": "a calculated one from the Materials Project"}, "notes_on_the_results": {"notes": ["Thermal expansion, quasi-harmonic to first order, in the DFT code with PBEsol, after relaxing the crystal again in that method, to 10.67 Å³ per atom. There it has lost its moments, so these are the phonons of another electronic state. The phonons are frozen waves at 2 special wavevectors, in supercells of up to 16 atoms, with the crystal pulled and pushed by up to 0.8%. The wavevectors were chosen by the learned potentials PET-OMAD and PET-MAD, which give 8.1 and 7.4 × 10⁻⁶/K for the mean coefficient, on structures that the potentials relaxed and DFT didn't. In our tests such a set typically missed a denser one's mean coefficient by 1%, and one time in ten by 4%.", "At 300 K the mean linear coefficient is 7.4 × 10⁻⁶/K. The mean coefficient is 2.6 at 100 K, 6.1 at 200 K, 8.1 at 400 K, 8.4 at 500 K, 8.8 at 700 K, 9.1 at 1000 K and 9.3 at 1300 K, and averages 8.6 from 300 to 1000 K. The modes and the stiffness are kept as at 0 K, so a real crystal's coefficient usually rises further when hot.", "At 300 K the coefficient is the mean Grüneisen parameter, 1.58, times the heat capacity, 3.30 J/(K cm³), over three times the bulk modulus, 233.7 GPa by Reuss's bound, all at the volume that zero-point motion gives at 0 K. The first two multiply to the thermal pressure coefficient, by which the pressure rises at fixed volume: 5.21 MPa/K. The full quasi-harmonic approximation, which lets the crystal soften as it swells and here, as a simplification, takes each frequency as a straight line in the strain, gives 7.7 × 10⁻⁶/K, which is no surer.", "The lowest third of the modes, at 205 cm⁻¹ on average and with 72% of their kinetic energy on Fe, have a Grüneisen parameter of 1.60, and add 2.7 × 10⁻⁶/K to the mean coefficient. For the middle third (292 cm⁻¹, 56% on Fe) those are 1.62 and 2.5, and for the highest (415 cm⁻¹, 77% on Si) 1.56 and 2.1. In our test, a finer set of wavevectors typically moved such a parameter by under 0.1, but by up to 0.4, and a frequency by up to 6%. The electrons add 0.2 × 10⁻⁶/K to the mean coefficient. No mode at these wavevectors has a negative Grüneisen parameter.", "Zero-point motion changes the static crystal's volume by +0.57%, and warming to 300 K by a further +0.37%, which makes 10.77 Å³ per atom. That takes the bulk modulus from the static crystal's 239.1 GPa to 230.2. The heat capacity at 300 K is 21.3 J/(K·mol of atoms) at constant volume, and 21.5 at constant pressure. Of each, 0.6 is the electrons'.", "The calculated modes' frequencies follow, in cm⁻¹ at the volume of 0 K, with each one's Grüneisen parameter under an even pressure in brackets. At X, which stands for 50.0% of the zone: 2 × 163 (1.34), 2 × 169 (1.19), 2 × 228 (1.93), 2 × 241 (1.68), 2 × 258 (1.47), 2 × 274 (1.40), 2 × 301 (1.77), 2 × 333 (1.60), 2 × 359 (1.69), 2 × 384 (1.74), 2 × 443 (1.40), 2 × 478 (1.46). At M, which stands for 50.0% of the zone: 2 × 185 (2.01), 2 × 205 (1.80), 2 × 226 (1.57), 2 × 227 (1.24), 2 × 252 (1.76), 2 × 302 (1.64), 2 × 307 (1.51), 2 × 311 (1.77), 2 × 345 (1.58), 2 × 388 (1.71), 2 × 452 (1.44), 2 × 471 (1.37).", "In DFT the crystal is stable at the wavevectors that were calculated, near the volume that zero-point motion gives it, and hasn't been tested elsewhere. The electrons are smeared by 0.25 eV, which can hide an instability that comes from states near the Fermi level. The crystal is stable throughout the zone in the learned potentials PET-OMAD, PET-MAD and PET-OMat, on structures that the potentials relaxed and DFT didn't. Left out are defects, melting and other changes of phase, and any anharmonicity beyond the modes' shift with strain."], "on_the_method": {"caveats": ["The wavevectors were chosen by the learned potentials PET-OMAD and PET-MAD, which give 8.1 and 7.4 × 10⁻⁶/K for the mean coefficient, on structures that the potentials relaxed and DFT didn't. In our tests such a set typically missed a denser one's mean coefficient by 1%, and one time in ten by 4%.", "For the middle third (292 cm⁻¹, 56% on Fe) those are 1.62 and 2.5, and for the highest (415 cm⁻¹, 77% on Si) 1.56 and 2.1. In our test, a finer set of wavevectors typically moved such a parameter by under 0.1, but by up to 0.4, and a frequency by up to 6%."]}}, "run_times": {"this_calculation": ["PBEsol single point, 38 runs: from 2 s (8 atoms, 432 k-points) to 66 s (16 atoms, 160 k-points) on 4 vCPUs, summing to 24 min.", "PBEsol relaxation (16 atoms, 216 k-points, 9 steps): 89 s on 16 vCPUs (Intel Xeon).", "PBEsol single point with band energies, 2 runs (8 atoms, 250 k-points): 4 s (bands at 52 k-points) and 6 s (bands at 100 k-points) on 4 vCPUs (AMD EPYC).", "The learned potential PET-OMAD, relaxation, and quasi-harmonic phonons in supercells (8-atom unit cell): 58 s on 4 vCPUs (AMD EPYC).", "The learned potential PET-MAD, relaxation, and quasi-harmonic phonons in supercells (8-atom unit cell): 1.8 min on 4 vCPUs (AMD EPYC).", "The learned potential PET-OMat, relaxation, and quasi-harmonic phonons in supercells (8-atom unit cell): 57 s on 4 vCPUs (AMD EPYC).", "Together these used 2.3 vCPU-hours."]}}